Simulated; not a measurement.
{"formula": "Ti3Ge", "space_group": "Pmmn", "property": "electric field gradients and quadrupole couplings", "method": {"name": "r²SCAN", "program": "dft", "known_error": "In our tests on 74 crystals, none a known magnet or with a U, 83 quadrupole couplings lay typically 10% from the measured ones, but small ones can be far off, and in four salts with nearly degenerate d orbitals Fe's Mössbauer splittings were mostly 1.6 to 3 times too large."}, "notes": ["The gradients are for atoms at rest. Vzz is the tensor's principal value of largest size. A coupling is the size of eQVzz/h, for the isotope's tabulated quadrupole moment Q (Stone, IAEA, INDC(NDS)-0833, 2021). A site's number counts its element's sites in the structure's order.", "The gradients are those of the magnetic state, whose order, uneven filling of the orbitals or slight distortion can give a site a gradient or an asymmetry that the structure's symmetry forbids. Where it makes a site's atoms differ, the largest is given. An NQR line leaves out the hyperfine field of that order, which would split it."], "caution": "Some of these results are doubtful; see the notes after them.", "structure": {"origin_choice": 2, "cell": {"a": 4.533, "b": 5.447, "c": 5.18}, "sites": [["Ti", "2a", 0.25, 0.25, 0.1212], ["Ti", "4e", 0.25, 0.0017, 0.6471], ["Ge", "2b", 0.25, 0.75, 0.1692]], "relaxed_in": "r²SCAN", "starting_structure": "a calculated one from the Open Quantum Materials Database"}, "values": {"sites": {"Ti1": {"Vzz_1e21_V_per_m2": -5.11, "asymmetry": 0.31, "Vzz_axis": "along c", "isotope": "49Ti", "quadrupole_coupling_size_MHz": 30.5, "highest_NQR_line_MHz": 6.47}, "Ti2": {"Vzz_1e21_V_per_m2": 1.18, "asymmetry": 0.66, "Vzz_axis": "at 61° to its shortest bond (to Ti)", "isotope": "49Ti", "quadrupole_coupling_size_MHz": 7.04, "highest_NQR_line_MHz": 1.44}, "Ge": {"Vzz_1e21_V_per_m2": 3.83, "asymmetry": 0.81, "isotope": "73Ge", "quadrupole_coupling_size_MHz": 18.2, "highest_NQR_line_MHz": 2.86}}}, "ground_state": {"method": "r²SCAN", "program": "dft", "energy_above_hull_meV_per_atom": 66, "magnetic_order": "antiferromagnetic", "kind_of_order_is_decided_in_this_method": false}, "notes_on_the_results": {"notes": ["At Ge, a coarser mesh of k-points may change the gradient by up to a quarter, or by 0.04 × 10²¹ V/m² where it is small.", "Where the asymmetry is near 1, Vzz's sign and axis say little.", "The remaining notes are on the crystal's structure and ground state.", "Another structure of this formula, one built by analogy in space group P4_2/n, lies 60 meV per atom below the crystal.", "Another structure of this formula, one from the Materials Project in space group I-4, lies 50 meV per atom below the crystal.", "The magnetic order is undecided, since the lowest states are too close to rank with confidence. Only some starts reach its moments, and DFT often gives such a metal moments that the real one lacks, so this one's may not be real."]}, "run_times": {"this_property": ["r²SCAN single point with electric field gradients, 2 runs (8 atoms, spin-polarised): 84 s (1,440 k-points) and 3.2 min (3,120 k-points) on 16 vCPUs (AMD EPYC)."]}}